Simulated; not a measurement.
{"formula": "Cu2V2O7", "space_group": "Fdd2", "property": "Raman spectrum", "method": {"name": "harmonic modes at Γ, from force constants by displacements in r²SCAN, and Born charges and Raman tensors by perturbation theory in PBEsol, with Placzek's formula for a powder's areas at 532 nm and 300 K, off resonance", "program": "The DFT code, with our own scripts for the modes, their symmetries and their areas", "known_error": "In our tests on 11 magnets with a gap, ten of them with a U, half of 62 measured Raman lines were met within 1.2%, and nine in ten within 3.8%."}, "notes": ["Strongest means of largest area. Widths aren't calculated, and a narrow line may stand taller.", "At third order the DFT code takes a magnet only in a GGA without a U, whose gap is usually far too narrow, and the response may then be several times too large.", "Only a few kinds of bond are examined in naming a mode's motion, so it may also stretch others.", "Polar modes are given at their transverse frequencies, with only the Raman area that is scattered within about 15 cm⁻¹ of those. Their longitudinal and oblique waves scatter at other frequencies, and are left out of the lines, the total and the shares.", "Scattering by magnons is left out.", "The remaining notes are on the crystal's structure and ground state.", "A real form can lie above another if it is made at high pressure or temperature. DFT can also misrank two forms, as r²SCAN puts rutile above anatase, and hcp Co above bcc.", "r²SCAN can choose the wrong magnetic order, or give one to a crystal that really has none."], "caution": "Some of these results are doubtful; see the notes after them.", "values": {"lines_allowed_by_symmetry": 63, "strongest_line_cm-1": null, "strongest_line_percent_of_area": null, "strongest_line_efficiency_1e-9_per_cm_per_sr": null, "total_efficiency_1e-9_per_cm_per_sr": null, "lines": [{"frequency_cm-1": 45, "symmetry": "B1", "area_percent_of_strongest": null, "kinetic_energy_and_motion": "O 63%, Cu 25%; bends V₂O₇ groups"}, {"frequency_cm-1": 48, "symmetry": "B2", "area_percent_of_strongest": null, "kinetic_energy_and_motion": "O 73%, V 24%"}, {"frequency_cm-1": 61, "symmetry": "A1", "area_percent_of_strongest": null, "kinetic_energy_and_motion": "Cu 89%"}, {"frequency_cm-1": 72, "symmetry": "A2", "area_percent_of_strongest": null, "kinetic_energy_and_motion": "Cu 89%"}, {"frequency_cm-1": 72, "symmetry": "B1", "area_percent_of_strongest": null, "kinetic_energy_and_motion": "Cu 51%, O 47%"}, {"frequency_cm-1": 77, "symmetry": "B2", "area_percent_of_strongest": null, "kinetic_energy_and_motion": "Cu 65%, O 23%"}, {"frequency_cm-1": 94, "symmetry": "B1", "area_percent_of_strongest": null, "kinetic_energy_and_motion": "Cu 36%, V 32%, O 32%"}, {"frequency_cm-1": 103, "symmetry": "B2", "area_percent_of_strongest": null, "kinetic_energy_and_motion": "O 64%, Cu 29%"}, {"frequency_cm-1": 110, "symmetry": "A2", "area_percent_of_strongest": null, "kinetic_energy_and_motion": "O 55%, V 30%"}, {"frequency_cm-1": 112, "symmetry": "A1", "area_percent_of_strongest": null, "kinetic_energy_and_motion": "O 79%, V 16%; bends V₂O₇ groups"}, {"frequency_cm-1": 124, "symmetry": "B1", "area_percent_of_strongest": null, "kinetic_energy_and_motion": "O 62%, Cu 21%, V 16%"}, {"frequency_cm-1": 139, "symmetry": "A2", "area_percent_of_strongest": null, "kinetic_energy_and_motion": "O 59%, Cu 26%, V 15%; bends V₂O₇ groups"}, {"frequency_cm-1": 145, "symmetry": "B1", "area_percent_of_strongest": null, "kinetic_energy_and_motion": "O 52%, V 32%, Cu 16%"}, {"frequency_cm-1": 156, "symmetry": "B2", "area_percent_of_strongest": null, "kinetic_energy_and_motion": "O 54%, Cu 24%, V 22%"}, {"frequency_cm-1": 173, "symmetry": "A1", "area_percent_of_strongest": null, "kinetic_energy_and_motion": "Cu 69%, O 17%"}, {"frequency_cm-1": 176, "symmetry": "B2", "area_percent_of_strongest": null, "kinetic_energy_and_motion": "O 36%, Cu 32%, V 31%"}, {"frequency_cm-1": 183, "symmetry": "A1", "area_percent_of_strongest": null, "kinetic_energy_and_motion": "O 62%, V 33%; turns V₂O₇ groups"}, {"frequency_cm-1": 187, "symmetry": "A2", "area_percent_of_strongest": null, "kinetic_energy_and_motion": "Cu 57%, O 24%, V 18%"}, {"frequency_cm-1": 207, "symmetry": "A2", "area_percent_of_strongest": null, "kinetic_energy_and_motion": "O 61%, V 20%, Cu 19%; bends V₂O₇ groups"}, {"frequency_cm-1": 214, "symmetry": "A1", "area_percent_of_strongest": null, "kinetic_energy_and_motion": "O 76%, Cu 19%; bends V₂O₇ groups"}, {"frequency_cm-1": 223, "symmetry": "A2", "area_percent_of_strongest": null, "kinetic_energy_and_motion": "O 77%; bends V₂O₇ groups"}, {"frequency_cm-1": 243, "symmetry": "A1", "area_percent_of_strongest": null, "kinetic_energy_and_motion": "O 89%; bends V₂O₇ groups"}, {"frequency_cm-1": 244, "symmetry": "B1", "area_percent_of_strongest": null, "kinetic_energy_and_motion": "O 60%, Cu 27%"}, {"frequency_cm-1": 264, "symmetry": "B2", "area_percent_of_strongest": null, "kinetic_energy_and_motion": "Cu 46%, O 43%"}, {"frequency_cm-1": 273, "symmetry": "B2", "area_percent_of_strongest": null, "kinetic_energy_and_motion": "O 77%, V 18%; bends V₂O₇ groups"}, {"frequency_cm-1": 288, "symmetry": "A2", "area_percent_of_strongest": null, "kinetic_energy_and_motion": "O 70%, Cu 25%"}, {"frequency_cm-1": 290, "symmetry": "A1", "area_percent_of_strongest": null, "kinetic_energy_and_motion": "O 85%; bends V₂O₇ groups"}, {"frequency_cm-1": 296, "symmetry": "B1", "area_percent_of_strongest": null, "kinetic_energy_and_motion": "O 73%, Cu 19%; bends V₂O₇ groups"}, {"frequency_cm-1": 300, "symmetry": "A2", "area_percent_of_strongest": null, "kinetic_energy_and_motion": "O 88%; bends V₂O₇ groups"}, {"frequency_cm-1": 315, "symmetry": "B1", "area_percent_of_strongest": null, "kinetic_energy_and_motion": "O 61%, V 23%, Cu 16%; bends V₂O₇ groups"}, {"frequency_cm-1": 329, "symmetry": "B2", "area_percent_of_strongest": null, "kinetic_energy_and_motion": "O 73%; bends V₂O₇ groups"}, {"frequency_cm-1": 329, "symmetry": "A2", "area_percent_of_strongest": null, "kinetic_energy_and_motion": "O 47%, V 36%, Cu 17%; bends V₂O₇ groups"}, {"frequency_cm-1": 349, "symmetry": "A1", "area_percent_of_strongest": null, "kinetic_energy_and_motion": "O 69%, Cu 24%"}, {"frequency_cm-1": 355, "symmetry": "B1", "area_percent_of_strongest": null, "kinetic_energy_and_motion": "O 74%; bends V₂O₇ groups"}, {"frequency_cm-1": 359, "symmetry": "A2", "area_percent_of_strongest": null, "kinetic_energy_and_motion": "O 82%; bends V₂O₇ groups"}, {"frequency_cm-1": 361, "symmetry": "A1", "area_percent_of_strongest": null, "kinetic_energy_and_motion": "O 59%, V 26%; bends V₂O₇ groups"}, {"frequency_cm-1": 366, "symmetry": "B2", "area_percent_of_strongest": null, "kinetic_energy_and_motion": "O 87%; bends V₂O₇ groups"}, {"frequency_cm-1": 381, "symmetry": "B1", "area_percent_of_strongest": null, "kinetic_energy_and_motion": "O 77%; bends V₂O₇ groups"}, {"frequency_cm-1": 384, "symmetry": "B2", "area_percent_of_strongest": null, "kinetic_energy_and_motion": "O 45%, Cu 35%, V 20%; stretches Cu–O"}, {"frequency_cm-1": 398, "symmetry": "A1", "area_percent_of_strongest": null, "kinetic_energy_and_motion": "O 79%; bends V₂O₇ groups"}, {"frequency_cm-1": 415, "symmetry": "A2", "area_percent_of_strongest": null, "kinetic_energy_and_motion": "O 64%, Cu 21%, V 15%; bends V₂O₇ groups"}, {"frequency_cm-1": 418, "symmetry": "B1", "area_percent_of_strongest": null, "kinetic_energy_and_motion": "O 71%, V 20%; bends V₂O₇ groups"}, {"frequency_cm-1": 430, "symmetry": "B2", "area_percent_of_strongest": null, "kinetic_energy_and_motion": "O 77%, V 16%; bends V₂O₇ groups"}, {"frequency_cm-1": 449, "symmetry": "A1", "area_percent_of_strongest": null, "kinetic_energy_and_motion": "O 69%, Cu 22%; bends V₂O₇ groups"}, {"frequency_cm-1": 454, "symmetry": "B1", "area_percent_of_strongest": null, "kinetic_energy_and_motion": "O 82%, Cu 16%; stretches Cu–O"}, {"frequency_cm-1": 493, "symmetry": "A2", "area_percent_of_strongest": null, "kinetic_energy_and_motion": "O 68%, V 25%; stretches Cu–O"}, {"frequency_cm-1": 516, "symmetry": "B2", "area_percent_of_strongest": null, "kinetic_energy_and_motion": "O 94%; bends V₂O₇ groups"}, {"frequency_cm-1": 539, "symmetry": "A1", "area_percent_of_strongest": null, "kinetic_energy_and_motion": "V 52%, O 48%; stretches V–O symmetrically"}, {"frequency_cm-1": 557, "symmetry": "A2", "area_percent_of_strongest": null, "kinetic_energy_and_motion": "O 67%, V 33%; stretches V–O symmetrically"}, {"frequency_cm-1": 684, "symmetry": "B2", "area_percent_of_strongest": null, "kinetic_energy_and_motion": "O 78%, V 22%; stretches V–O"}, {"frequency_cm-1": 714, "symmetry": "B1", "area_percent_of_strongest": null, "kinetic_energy_and_motion": "O 71%, V 29%; stretches V–O"}, {"frequency_cm-1": 729, "symmetry": "A1", "area_percent_of_strongest": null, "kinetic_energy_and_motion": "O 66%, V 34%; stretches V–O antisymmetrically"}, {"frequency_cm-1": 767, "symmetry": "A2", "area_percent_of_strongest": null, "kinetic_energy_and_motion": "O 74%, V 25%; stretches V–O antisymmetrically"}, {"frequency_cm-1": 776, "symmetry": "B1", "area_percent_of_strongest": null, "kinetic_energy_and_motion": "O 73%, V 27%; stretches V–O antisymmetrically"}, {"frequency_cm-1": 795, "symmetry": "B2", "area_percent_of_strongest": null, "kinetic_energy_and_motion": "O 73%, V 27%; stretches V–O antisymmetrically"}, {"frequency_cm-1": 854, "symmetry": "B2", "area_percent_of_strongest": null, "kinetic_energy_and_motion": "O 77%, V 23%; stretches V–O antisymmetrically"}, {"frequency_cm-1": 857, "symmetry": "A2", "area_percent_of_strongest": null, "kinetic_energy_and_motion": "O 72%, V 28%; stretches V–O antisymmetrically"}, {"frequency_cm-1": 863, "symmetry": "A1", "area_percent_of_strongest": null, "kinetic_energy_and_motion": "O 72%, V 28%; stretches V–O antisymmetrically"}, {"frequency_cm-1": 891, "symmetry": "B1", "area_percent_of_strongest": null, "kinetic_energy_and_motion": "O 89%; stretches V–O"}, {"frequency_cm-1": 918, "symmetry": "A1", "area_percent_of_strongest": null, "kinetic_energy_and_motion": "O 86%; stretches V–O"}, {"frequency_cm-1": 919, "symmetry": "A2", "area_percent_of_strongest": null, "kinetic_energy_and_motion": "O 83%, V 17%; stretches V–O"}, {"frequency_cm-1": 928, "symmetry": "B2", "area_percent_of_strongest": null, "kinetic_energy_and_motion": "O 92%; stretches V–O"}, {"frequency_cm-1": 979, "symmetry": "B1", "area_percent_of_strongest": null, "kinetic_energy_and_motion": "O 81%, V 19%; stretches V–O antisymmetrically"}], "optical_modes_by_where_symmetry_allows_them": {"Raman": "16A2", "Raman and infrared": "15A1 + 16B1 + 16B2"}, "mean_electronic_permittivity_in_PBEsol": null}, "structure": {"cell": {"a": 8.594, "b": 20.524, "c": 6.371}, "sites": [["Cu", "16b", 0.1184, 0.0851, 0], ["V", "16b", 0.0958, 0.3002, 0.7309], ["O", "8a", 0, 0, 0.3985], ["O", "16b", 0.0562, 0.248, 0.2713], ["O", "16b", 0.0586, 0.3563, 0.5279], ["O", "16b", 0.0987, 0.0883, 0.7036]], "relaxed_in": "r²SCAN", "starting_structure": "a measured one from the Crystallography Open Database"}, "ground_state": {"method": "r²SCAN", "program": "dft", "energy_above_hull_meV_per_atom": 8, "magnetic_order": "antiferromagnetic"}, "notes_on_the_results": {"notes": ["The program's own bound on the numerical error of the Raman tensors, in PBEsol, stayed over a quarter of their largest entry on the meshes that were tried. So the lines' areas, the permittivity and any longitudinal frequency are unsettled, and nothing that rests on them counts as a value.", "Its lines under 50 cm⁻¹ aren't counted among the strongest, in the shares or in the efficiencies. They lie close to the laser's own line, and their areas go nearly as the inverse square of an unsure frequency. As calculated, and in percent of the strongest line above 50 cm⁻¹, those areas are 3 at 45 and under 1 at 48 cm⁻¹.", "By the unsettled areas, the line of largest area above 50 cm⁻¹, at 918 cm⁻¹ and of symmetry A1, has an efficiency of 15479 × 10⁻⁹ per cm and steradian, and 17% of the area of all the transverse lines above 50 cm⁻¹. Together, they have 93017 × 10⁻⁹ per cm and steradian.", "The line at 112 cm⁻¹ is 84% as strong as the strongest, so a small error could make them change places.", "In the vibration at 918 cm⁻¹, with the largest move of an atom taken as 0.1 Å, the first-order changes of length include −0.02 to +0.12 Å for V–O (1.66 to 1.76 Å long, and changing most at 1.66) and −0.09 to −0.01 Å for Cu–O (1.90 to 1.95 Å long, and changing most at 1.91).", "For the three strongest lines above 50 cm⁻¹ by the unsettled areas, the sites with at least 15% of the kinetic energy are: O2 (65%) and O4 (16%) in the A1 line at 918 cm⁻¹; O4 (41%), O1 (20%), V (16%) and O2 (15%) in the A1 line at 112 cm⁻¹; O3 (50%), V (22%) and O1 (22%) in the B2 line at 684 cm⁻¹. An element's sites are numbered in the structure's order.", "The Raman tensors hadn't settled with the k-points and the real-space grids. The DFT code bounds their error by 27% of the largest entry, and a strength goes as their square.", "With a least direct gap of only 0.62 eV in PBEsol, the Raman strengths are rough, and in our test a gap of 1.2 eV gave ZnO the wrong strongest line. They grow fast as a gap narrows, so any error in the gap shows in them, and a laser of 2.33 eV that is near the real gap, or above it, gives other strengths, by resonance.", "A separate calculation of its harmonic spectrum, by frozen waves, found no imaginary mode at its own wavevectors.", "The remaining notes are on the crystal's structure and ground state.", "The crystal lies 8 meV per atom above another structure of this formula, a measured one (COD 9009357) in space group C2/c.", "Without a U, the gap in r²SCAN of a compound with moments on an open d shell can be several times too narrow."]}, "run_times": {"this_property": ["r²SCAN finite-difference Γ-point phonons with their ground state, 2 runs (22 atoms, spin-polarised): 24 min (96 k-points) and 74 min (320 k-points) on 16 vCPUs (AMD EPYC).", "PBEsol single point, 2 runs (22 atoms, 48 k-points, spin-polarised): 28 to 35 s each on 4 vCPUs (AMD EPYC).", "PBEsol single point, 3 runs (22 atoms, spin-polarised): from 17 s (96 k-points) to 24 s (147 k-points) on 16 vCPUs (AMD EPYC), summing to 59 s.", "PBEsol DFPT Raman tensors and χ⁽²⁾ with their ground state (22 atoms, 48 k-points, 192-point k-mesh for the field's response in a reduced basis, spin-polarised): 87 min on 32 vCPUs (AMD EPYC).", "PBEsol DFPT Raman tensors and χ⁽²⁾ with their ground state, stopped by an error (22 atoms, 6×6×6 k-mesh, spin-polarised): 53 min on 16 vCPUs (AMD EPYC).", "PBEsol DFPT permittivity and Born charges with their ground state (22 atoms, 96 k-points, further k-points of its own for the field's response, spin-polarised): 2.5 min on 16 vCPUs (AMD EPYC).", "PBEsol single point with band energies, 3 runs (22 atoms, 147 k-points, spin-polarised): from 29 s (bands at 10 k-points) to 73 s (bands at 149 k-points) on 16 vCPUs (AMD EPYC), summing to 2.7 min.", "Together these used 89 vCPU-hours."]}}